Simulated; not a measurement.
{"formula": "Fe2Ga", "space_group": "P-62m", "property": "orbital make-up of the electronic states", "method": {"name": "r²SCAN, with Löwdin's projections of the states", "program": "our DFT code", "known_error": "In our tests on 61 crystals, our DFT code and VASP agreed within 0.05 eV on a centre and 1 point on a share nine times in ten, but another choice of orbitals often changes a share by 10 to 60% of itself, and typically moves a centre by 0.1 eV, or by 0.3 for an early metal's d and 0.7 for a metal's p."}, "notes": ["Our DFT code projects the states on free atoms' orbitals, made orthogonal by Löwdin's method, and our own script averages over energy, so counts and shares are approximate.", "A shell's centre is the mean energy of the middle 80% of its filled states, over all its element's atoms, and its marks are the means around their 10% and 90% points. Its count includes its share of the bonds, so a formally empty shell has one too.", "Energies are from the Fermi level, and states are counted down to −12 eV, or −17 for Ga 4s and Ga 4p. A shell may have gaps between its marks, so its centre is a mean and needn't be a level. Weight in a distant band can pull a mark far out, and the centre too.", "Densities of states are of both spins, and are converged to about 5%, except beside narrow peaks and in dips. Those at the Fermi level are averaged over about 0.1 eV, so beside a steep edge they take in its tail.", "The rest of the states lies in shells that aren't named, such as most elements' outer s, or in no orbital, as between the atoms. Most metals' empty p shells aren't projected on, so their neighbours' counts and shares take in part of that weight.", "The remaining notes are on the crystal's structure and ground state.", "r²SCAN puts the magnetic metals Cr, Fe and Co too low in energy beside many of their compounds, so one that has been made can seem unstable, most of all where that element is among its competing phases.", "r²SCAN can give a metal moments that are too large, or that the real one lacks, and can choose the wrong order."], "structure": {"cell": {"a": 7.151, "c": 2.553}, "sites": [["Fe", "3f", 0.358, 0, 0], ["Fe", "3g", 0.6933, 0, 0.5], ["Ga", "1a", 0, 0, 0], ["Ga", "2d", "1/3", "2/3", 0.5]], "relaxed_in": "r²SCAN", "starting_structure": "a calculated one from the Alexandria database"}, "values": {"filled_shells": {"Fe 3d": {"electrons_per_atom": 6.7, "centre_eV": -2.69, "lower_mark_eV": -4.6, "upper_mark_eV": -0.8}, "Ga 4s": {"electrons_per_atom": 1.2, "centre_eV": -7.52, "lower_mark_eV": -10.3, "upper_mark_eV": -2.3}, "Ga 4p": {"electrons_per_atom": 2.7, "centre_eV": -4.11, "lower_mark_eV": -7.9, "upper_mark_eV": -1.1}}, "states_at_the_fermi_level_per_eV_per_atom": 0.34, "mean_states_per_eV_per_atom_in_ranges_from_the_fermi_level": {"−1.5 to 0 eV": 0.83, "−0.3 to 0 eV": 0.44, "0 to 0.3 eV": 0.36, "0 to 1.5 eV": 0.72}, "shares_at_the_fermi_level_percent": {"Fe 3d": 69, "Ga 4p": 19, "Ga 4s": 4, "the rest": 8}, "states_at_the_fermi_level_per_eV_per_atom_of_its_element": {"Fe 3d": 0.36, "Ga 4s": 0.038, "Ga 4p": 0.19}}, "ground_state": {"method": "r²SCAN", "program": "our DFT code", "energy_above_hull_meV_per_atom": 69, "magnetic_order": "ferromagnetic"}, "notes_on_the_results": {"notes": ["Within 1.5 eV of the Fermi level the density of states, per eV and atom and averaged over about 0.1 eV, is highest (1.36) at −1.10 eV. It stays above half of that from −1.68 to −0.63 eV, which reaches beyond those 1.5 eV. Within 1.5 eV of the Fermi level it is lowest (0.31) at +0.10 eV.", "The remaining notes are on the crystal's structure and ground state.", "Another structure of this formula, one from Alexandria in space group Pnma, lies 43 meV per atom below the crystal."]}, "run_times": {"this_property": ["Our DFT code, r²SCAN single point with density of states (9 atoms, 504 k-points, 3,146-point k-mesh for the density of states, spin-polarised): 52 s on 16 vCPUs (AMD EPYC)."]}}